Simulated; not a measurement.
{"formula": "Cu2SF", "space_group": "R-3m", "property": "magnetic ground state among collinear orders", "method": {"name": "r²SCAN", "program": "dft", "known_error": "On metals with no moment on V to Ni or in an f shell in our tests, it told rightly whether a magnet has a net moment or is an antiferromagnet in 4 of 7, gave moments to 7 of 18 that have no magnetic order, and made weak magnets' moments several times too large. Its competing phases and elements may have used any of our builds. Put on one zero, their energies agreed within 0.13 meV per atom in nine of ten, but about one magnetic run in fifty ended in another state."}, "structure": {"cell": {"a": 3.66, "c": 16.957}, "sites": [["Cu", "6c", 0, 0, 0.3878], ["S", "3a", 0, 0, 0], ["F", "3b", 0, 0, 0.5]], "relaxed_in": "r²SCAN", "starting_structure": "a calculated one from the Alexandria database"}, "values": {"magnetic_order": "none", "kind_of_order_is_decided_in_this_method": true, "net_moment_μB_per_formula_unit": 0.0}, "ground_state": {"method": "r²SCAN", "program": "dft", "energy_above_hull_meV_per_atom": 144}, "notes_on_the_results": {"notes": ["Another structure of this formula, one from Alexandria in space group Imma, lies 62 meV per atom below the crystal.", "No lower state came from starting with parallel or opposed spins."]}}